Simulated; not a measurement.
{"property": "core-level binding energies and their shifts (XPS)", "surface": "Ru(0001), with a quarter layer of O in hcp hollows (2×2)", "species": "HCl (hydrogen chloride), after a reaction on the surface. It is split into Cl (bonded to the surface's Ru) and H (bonded to the surface's Ru). Within the adsorbate 1 Cl–H bond opened.", "structure_from": "r²SCAN+rVV10 in our DFT code relaxed it, after a search with a learned potential. That search was for the whole adsorbate and met this product on the way, so other products may lie lower, and the barrier to it wasn't calculated. In that functional it lies at -1.74 eV from the clean slab and the free adsorbate.", "series": ["Core levels of the products of the adsorption of the hydrides of Si, P, S and Cl on Ru(0001), with a quarter layer of O in hcp hollows (2×2), changing the element", "Core levels of the products of the adsorption of the hydrogen halides on Ru(0001), with a quarter layer of O in hcp hollows (2×2), changing the halogen", "Core levels of the products of the adsorption of chlorinating gases on Ru(0001), with a quarter layer of O in hcp hollows (2×2), changing the gas", "Core levels of the products of the adsorption of HCl on metals with adsorbed O, changing the metal, with its usual cover of O", "Core levels of the products of the adsorption of HCl on the metals, nitrides and oxides that meet in selective deposition, changing the surface", "Core levels of the products of the adsorption of HCl on Ru(0001), changing how the surface is ended"], "slab": "The slab was cut from the bulk crystal, with 4 atomic layers. The lowest 2 are held at the bulk's places. Here its cell has 64 Ru, 4 O, Cl and H in all, on 1.01 nm², which makes 0.99 of the added species per nm².", "definition": "A binding energy is the energy that takes one electron out of that atom's core shell, with the other electrons relaxed and the nuclei held, as in the main line of an X-ray photoelectron spectrum (XPS). It counts from the Fermi level. For a shift from a gas, the clean face's work function is added. A shift is this line less the other, so that a positive one is a higher binding energy. Its initial-state part is the change in the depth of the shell's Kohn–Sham level without a hole, and its final-state part is the rest, which is negative where the hole is better screened. Satellites, multiplets and vibrations are left out.", "method": "Plane-wave PAW DFT in VASP 6.6.1, in r²SCAN, RPBE and PBEsol, all on that one structure, with a cutoff of 450 eV, real-space projectors, Gaussian smearing of 0.15 eV, a shifted 3×3 mesh, and the Coulomb kernel cut off across the vacuum. The PAW files are Ru, O, Cl_GW and H. Each energy is the difference of two self-consistent total energies, with and without the hole (ΔSCF). The hole is spherical and has no spin, and the rest of the core is frozen. The runs have no spin. The electron goes to the Fermi level. Our own classical correction, for a charge and its mirror image with the calculated dipole, takes out the repulsion of the hole's periodic images. Charges are Bader's, from critic2, and count the hole's own. They're only a rough guide to a shift, since a hole makes its atom's basin swell, and the border between two atoms of one element moves easily. So a species' gain of Bader electrons overstates what the hole draws from the slab, most of all where its atom is bonded to the surface. A bond here is a distance within about 0.4 Å of the sum of two covalent radii.", "scale": "The calculation gives only differences, so each functional is made to match one measured line of each element, which no shift depends on: Cl 2p3/2 at 207.39 eV in HCl gas (as given by Beach, 1985); Ru 3d5/2 at 280 eV from the Fermi level in ruthenium (as given by the X-Ray Data Booklet).", "known_errors": "Our lab check was on faces of metals, clean and with atoms or small molecules. r²SCAN missed 19 measured shifts of the substrate's own top atoms by 0.07 eV on average, or 20% of their mean size (RPBE by 0.06 eV and PBEsol by 0.06 eV), and by 0.1 at most, and had the right sign in 15 of the 15 of 0.2 eV or more. It missed 34 binding energies by 0.20 eV on average, or 0.05% (RPBE by 0.26 eV and PBEsol by 0.27 eV), and by 0.7 at most. In a change of those from one species or surface to another it missed by 0.29 eV, or 23% of the changes' mean size. That met our own marks. On the molecules by which we chose the PAW files, r²SCAN's shifts differed on average from those of all-electron PySCF, whose whole core relaxes, by 0.09 eV for Cl (3%; 7 molecules; 0.03 eV in the final-state part alone) and 0.34 eV for Ru (5%; 3 molecules; 0.07 eV in the final-state part alone). In tests on Al, Cu or Ru, a line moved by 0.02 eV on average and 0.07 at most with the holes twice as far apart, at the same coverage (6 holes, in PBEsol); by 0.01 eV on average and 0.02 at most with a finer k-mesh (6 holes, in PBEsol); by 0.04 eV on average and 0.14 at most with a cutoff of 600 eV and exact projectors (6 holes, in r²SCAN). At the top of a tall species the holes' distance moved one by 0.11 eV. No thicker slab of a metal was tested. No shift of a surface species from a free molecule was checked against measurements, and such a one also has the error of the face's vacuum level. The lines are for this coverage, and include the field of the species in the other cells. In three PBEsol tests outside metals, a quarter of the coverage moved a line by 0.14 to 0.37 eV, or 14 to 27% of the species' change to the vacuum level. A line also depends on its structure: bonds 0.02 Å shorter moved one molecule's Hf 4f by 0.22 eV.", "substrate": {"about": "Its own lines are of a hole in a supercell of 96 atoms of the bulk crystal, at the slab's calculated lattice. The scales' crystals have lattices of their own, so even a pure metal's line can differ a little from the one that sets its scale.", "binding_energy_eV": {"Ru 3d5/2": {"r²SCAN": 279.99, "RPBE": 280.0, "PBEsol": 279.99}}, "clean_face's_work_function_eV": {"r²SCAN": 5.21, "RPBE": 5.02, "PBEsol": 5.3}, "work_function_with_the_species_in_r²SCAN_eV": 5.23}, "lines": [{"line": "Cl 2p3/2", "atom": "Cl1", "which_is": "Cl, bonded to 3 Ru of the surface", "atoms_like_it_with_itself": 1, "bond_lengths_ang": {"surface Ru": [2.45, 2.5, 2.51]}, "height_over_the_clean_face's_outermost_heavy_atom_ang": 0.8, "binding_energy_eV": {"r²SCAN": 198.5, "RPBE": 198.6, "PBEsol": 198.66}, "shifts": [{"from": "free HCl's Cl bonded to H", "eV": {"r²SCAN": -3.68, "RPBE": -3.77, "PBEsol": -3.43}, "initial-state_part_in_r²SCAN_eV": 0.9, "final-state_part_in_r²SCAN_eV": -4.58}], "in_r²SCAN": {"bader_charge_without_and_with_the_hole_e": [-0.41, 0.0], "species'_gain_of_bader_electrons_with_the_hole": 0.58, "correction_for_the_hole's_images_already_included_eV": -0.01}}, {"line": "Ru 3d5/2", "atom": "Ru2", "which_is": "surface Ru bonded to O and 9 Ru, and to Cl of the species", "atoms_like_it_with_itself": 2, "bond_lengths_ang": {"O": [2.03], "Ru": "2.58 to 2.86", "species Cl": [2.5]}, "height_over_the_clean_face's_outermost_heavy_atom_ang": -1.1, "binding_energy_eV": {"r²SCAN": 280.12, "RPBE": 280.11, "PBEsol": 280.12}, "shifts": [{"from": "the substrate's own line", "eV": {"r²SCAN": 0.13, "RPBE": 0.11, "PBEsol": 0.13}, "initial-state_part_in_r²SCAN_eV": 0.2, "final-state_part_in_r²SCAN_eV": -0.07}], "in_r²SCAN": {"bader_charge_without_and_with_the_hole_e": [0.31, 0.0], "correction_for_the_hole's_images_already_included_eV": 0.0}}, {"line": "Ru 3d5/2", "atom": "Ru3", "which_is": "surface Ru bonded to H, O and 9 Ru", "atoms_like_it_with_itself": 3, "bond_lengths_ang": {"H": [1.89], "O": [2.0], "Ru": "2.56 to 2.85"}, "height_over_the_clean_face's_outermost_heavy_atom_ang": -1.1, "binding_energy_eV": {"r²SCAN": 280.11, "RPBE": 280.09, "PBEsol": 280.09}, "shifts": [{"from": "the substrate's own line", "eV": {"r²SCAN": 0.12, "RPBE": 0.1, "PBEsol": 0.09}, "initial-state_part_in_r²SCAN_eV": 0.2, "final-state_part_in_r²SCAN_eV": -0.08}], "in_r²SCAN": {"bader_charge_without_and_with_the_hole_e": [0.3, -0.03], "correction_for_the_hole's_images_already_included_eV": 0.0}}, {"line": "Ru 3d5/2", "atom": "Ru4", "which_is": "surface Ru bonded to 9 Ru, and to Cl of the species", "atoms_like_it_with_itself": 1, "bond_lengths_ang": {"Ru": "2.56 to 2.73", "species Cl": [2.45]}, "height_over_the_clean_face's_outermost_heavy_atom_ang": -1.2, "binding_energy_eV": {"r²SCAN": 279.59, "RPBE": 279.63, "PBEsol": 279.65}, "shifts": [{"from": "the substrate's own line", "eV": {"r²SCAN": -0.4, "RPBE": -0.37, "PBEsol": -0.34}, "initial-state_part_in_r²SCAN_eV": -0.33, "final-state_part_in_r²SCAN_eV": -0.07}], "in_r²SCAN": {"bader_charge_without_and_with_the_hole_e": [0.11, -0.18], "correction_for_the_hole's_images_already_included_eV": 0.0}}], "agreement_of_the_functionals": {"shifts_whose_sign_they_agree_on": 3, "shifts_whose_sign_they_disagree_on": 0, "other_shifts_within_0.1_eV_of_zero_in_one_or_more": 1, "their_mean_span": "0.11 eV, or 10% of the shifts' mean size"}, "clean_face's_top_atoms'_binding_energies_in_r²SCAN_eV": ["Ru bonded to O and 9 Ru, 1.1 Å deep: 280.10", "Ru bonded to 9 Ru, 1.2 Å deep: 279.49", "Ru bonded to 12 Ru, 3.2 Å deep: 280.20"], "structure": {"about": "In Å, with z along the outward normal. The atoms with lines are numbered, and the rest of the species and the slab's nearest atoms follow.", "cell_ang": [[10.788, 0.0, 0.0], [-5.394, 9.343, 0.0], [0.0, 0.0, 19.0]], "atoms": ["Cl1 0.00 0.00 0.00", "Ru2 1.29 -1.00 -1.90", "Ru3 -2.73 1.46 -1.97", "Ru4 0.00 1.37 -2.03", "H -2.70 2.94 -0.79", "O -2.81 -0.19 -0.84", "O 2.80 -0.15 -0.84", "Ru -1.30 -1.00 -1.90", "Ru -4.03 2.18 -4.05", "Ru 1.36 2.17 -4.04", "Ru 0.00 -0.21 -4.05", "Ru -1.38 2.18 -4.04", "Ru -4.00 3.69 -1.95", "Ru -0.01 -3.23 -1.98", "Ru -1.41 3.69 -1.95", "Ru 1.32 -2.49 -4.05", "Ru -2.70 -0.18 -4.09", "Ru 2.69 -3.28 -2.05", "Ru -5.41 1.38 -2.06", "Ru 2.71 1.49 -1.97", "Ru 1.42 3.67 -1.95", "Ru 2.69 -0.18 -4.09", "Ru 4.14 -1.01 -1.97", "Ru -4.15 -1.01 -1.97", "O 0.02 4.50 -0.81"]}, "run_times": ["the ground state of a slab in VASP, in PBEsol and then RPBE and then r²SCAN (70 atoms): 1,129 s on 16 vCPUs (AMD EPYC).", "a core hole of a slab in VASP, in PBEsol and then RPBE and then r²SCAN, 4 runs (70 atoms): 1,154 to 1,788 s each on 16 vCPUs (AMD EPYC, Intel Xeon)."]}